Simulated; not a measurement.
{"formula": "Cs2CeU2Se6", "space_group": "C2/m", "property": "magnetic ground state among collinear orders", "method": {"name": "r²SCAN+rVV10", "program": "dft", "known_error": "On compounds of Ce, Yb and the actinides in our tests, it told rightly whether a magnet has a net moment or is an antiferromagnet in 29 of 41, and gave moments to 30 of 43 that have no magnetic order. Its competing phases and elements may have used any of our builds. Put on one zero, their energies agreed within 0.13 meV per atom in nine of ten, but about one magnetic run in fifty ended in another state."}, "notes": ["The moments are spins alone, and a site's is that within a sphere whose radius is about 0.4 of its atom's shortest bond.", "A label such as Se1 counts that element's sites, in the structure's order.", "The values with spin–orbit coupling rest on a further run, with no atom moved and the spins started along c. All the others leave it out. A small change in Ce's spin doesn't show that the coupling matters little.", "r²SCAN leaves the 4f electron of trivalent Ce at the Fermi level, which can make an insulator a metal. A partly filled 4f shell has several states in r²SCAN, and a calculation can end in one that is up to 0.1 eV per atom above the lowest.", "A partly filled 5f shell has several states in r²SCAN, and a calculation can end in one that is up to 0.1 eV per atom above the lowest, with another gap and another ranking of the magnetic orders.", "The moments on uranium are the spins alone, without the orbital moment, which opposes the spin and is usually as large or larger. The real moments on uranium, and their order, may be quite different, or they may vanish.", "r²SCAN puts the filled 5f levels of uranium too high and the empty ones too low, so the real gap may be much wider than r²SCAN's.", "The moment on Ce is the spin alone, without the orbital moment, which opposes the spin and is usually larger."], "caution": "Some of these results are doubtful; see the notes after them.", "structure": {"cell": {"a": 7.442, "b": 12.825, "c": 8.781, "beta": 106.1}, "sites": [["Cs", "4g", 0, 0.1644, 0], ["Ce", "2c", 0, 0, 0.5], ["U", "4h", 0, 0.3337, 0.5], ["Se", "4i", 0.2822, 0, 0.3151], ["Se", "8j", 0.2294, 0.1719, 0.6859]], "relaxed_in": "r²SCAN+rVV10", "starting_structure": "a calculated one from the Alexandria database"}, "values": {"magnetic_order": "ferromagnetic", "kind_of_order_is_decided_in_this_method": false, "net_moment_μB_per_formula_unit": 6.0, "magnetisation_T": 0.17, "site_moments_μB": {"Ce": 1.03, "U": 2.35, "Se1": -0.06, "Se2": -0.05}, "with_spin_orbit": {"sizes_of_spin_moments_μB": {"Ce": 1.02, "U": 2.21}, "net_spin_moment_μB_per_formula_unit": 5.76}, "without_it_on_the_same_k_points": {"sizes_of_spin_moments_μB": {"Ce": 1.03, "U": 2.35}, "net_spin_moment_μB_per_formula_unit": 6.0}, "list_of_orders_from_another_structure_or_filling": [{"order": "spins opposed in half of the U–U pairs at 4.27 Å and none at 4.29 Å", "energy_meV_per_magnetic_atom": -16.8}, {"order": "spins opposed in half of the U–U pairs at 4.27 Å, all at 4.29 Å and none of the Ce–Ce pairs at 8.79 Å", "energy_meV_per_magnetic_atom": -9.5}, {"order": "spins opposed in half of the U–U pairs at 4.27 Å, all at 4.29 Å and all of the Ce–Ce pairs at 8.79 Å", "energy_meV_per_magnetic_atom": -8.5}, {"order": "parallel spins", "energy_meV_per_magnetic_atom": 0}, {"order": "spins opposed in all of the U–U pairs at 4.27 Å and none at 4.29 Å", "energy_meV_per_magnetic_atom": 16.1}]}, "ground_state": {"method": "r²SCAN+rVV10", "program": "dft", "energy_above_hull_meV_per_atom": 5}, "notes_on_the_results": {"notes": ["By their coarse meshes of k-points, the list's energies can be several meV off.", "The runs in the list of orders had another structure, spin state or filling of the orbitals than the ground state, so their energies don't measure the coupling of its spins.", "The magnetic order is undecided, since an order that lay near or below parallel spins in rougher runs has no final run on this structure. The values are for the lowest that has one.", "This is the lowest state found from 16 collinear starts. The list's distances and energies, per Ce or U atom, are from rougher runs with fewer k-points, on the structure to which parallel spins first relaxed. With the two compared states relaxed and with the full k-points, the best other state lies 9.0 meV per Ce or U atom higher. The list leaves out further states, from −0.1 up.", "Parallel spins gain 24 meV per Ce or U atom in another structure, to which an opposed order led. Much of that gain may come from another filling of the f orbitals, and not from the atoms' moves.", "Another order, which lay 9.5 meV per Ce or U atom below parallel spins in the rougher runs, has no final run on this state's structure. So their lead may be smaller."]}}